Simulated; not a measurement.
{"what": "Modifying a surface, as before an etch: O replaced by 2 F, on bare wurtzite ZnO(10-10)", "coverage": "8 exchanges in the cell, which is 6.0 per nm², or 1 for each (1×1) cell of the unreconstructed face", "series": "The coverage changes, through 1, 2, 4, 6, 8 and 12 in the cell.", "method": "Plane-wave PAW DFT in our DFT code, with a smooth cutoff centred on 570 eV, a Γ-centred 2×2 mesh, a dipole correction, and Gaussian smearing of 0.02 eV, extrapolated to zero. Slabs and gases were relaxed in r²SCAN+rVV10. RPBE, rev-vdW-DF2 and HSE06 are single points on the r²SCAN+rVV10 structures and lattice, and of those only rev-vdW-DF2 has dispersion. The cell keeps the untreated lattice, so a modified layer can be strained. Energies have no zero-point, thermal or spin–orbit terms, and none is a barrier. Each slab's energy had a search for lower electronic states, spin-polarised ones included (a lighter one in HSE06). Each gas is the lowest of a few shapes, in each functional's own lowest spin, which needn't be the measured ground state.", "starting_surface": "Zn₆₄O₆₄, over 134.1 Å². The slab was cut from the bulk crystal, with 4 bilayers, of which the lowest 2 are held. Its back is bare and relaxed.", "search": "Basin hopping with short anneals, on the learned potentials PET-MAD-XS and PET-MAD-S (1.6), which have no spin, tried 30,683 structures, with the added atoms on the surface, in its bonds and beneath it. From the lowest, 200 more were tried on another learned potential. The lowest structures from other starting surfaces and with other added elements were also tried here, first on a learned potential. The surface's own atoms could move, but none was added or lost beyond the exchange, which fixes only the net composition. A structure didn't count if a molecule had come off, if two like added atoms had bonded, if one lay among the held atoms, or if it stood over 6 Å above the starting top. DFT calculated 16 of them and relaxed 2, with PET-MAD-S choosing the optimiser's steps. The lowest in this cell needn't be the real surface's form, nor one that it can reach.", "known_errors": "This surface's values haven't been checked against measurements. On elemental metals, r²SCAN+rVV10 overbound 14 measured adatoms by a mean 12% of their bonds (0.41 eV), and RPBE erred by 5%. Against nine measured enthalpies of reactions among main-group gases, the bare electronic energies were off by a mean 2% (0.16 eV) in r²SCAN+rVV10, 8% in RPBE, 5% in rev-vdW-DF2 and 2% in HSE06. Against four of tungsten's fluorides, which also lack spin–orbit coupling, r²SCAN+rVV10 overbound by a mean 7% (0.9 eV). Removal energies haven't been checked against measurements, and aren't etch rates. They can jump by several eV between coverages, with how well the hole heals. Of about 1,600 whose remaining atoms another calculation also reached, a fifth were over 10% lower with the rest in its lowest known form. RPBE's removal energies can be far below the others'. In one test each on Si, TiN and HfO₂, relaxing the slabs in RPBE at its own volume raised them by 1, 5 and 19% (up to 0.65 eV), which closed under a fifth of that difference. A second search, twice as hard and from another seed, ended over 0.05 eV a cell above or below the first in 3 of 78 plain overlayers, and in 33 of 76 rebuilt layers. Those 33 differed by a median 3% of the mean reaction energy (0.04 eV), and four by over 10%. On the same structures and one k-point, VASP differed from our DFT code by a mean 0.7% in both 173 reaction energies (0.01 eV) and 100 removal energies (0.03 eV). Lower structures can still have been missed. A rebuilt layer's shift of levels depends on the structure that its search ended in, which all the methods share. In 76 such layers a second search moved it by a mean 22% (0.24 eV) in r²SCAN+rVV10, and by up to 2 eV, with a change of sign. It moved 78 plain overlayers' shifts by a mean 4%, and seven of those by 0.05 to 0.5 eV.", "lowest_structure_in_r²SCAN+rVV10": "Back bonds broken in the cell, besides those of the atoms that were exchanged: 0. Added atoms that lie beneath a neighbour: 0. Atoms other than H, N, O, S and halogens that lie over 1.2 Å from the starting places that they best match: 4 Zn (up to 4.1 Å; 4 lifted by over 1.5 Å, and at most 2.3). New bonds among the surface's own atoms: 4 Zn–O.", "reaction_energies_eV (negative is downhill)": [{"reaction": "O(surface) + 2 HF(g) → 2 F(surface) + H₂O(g)", "mean_from_the_starting_surface": {"r²SCAN+rVV10": -1.74, "RPBE": -1.49, "rev-vdW-DF2": -1.5, "HSE06": -1.69}, "methods_on_its_sign": "they agree", "mean_from_6_to_8_in_the_cell": {"r²SCAN+rVV10": -2.12, "RPBE": -2.27, "rev-vdW-DF2": -1.98, "HSE06": -2.46}}, {"reaction": "O(surface) + F₂(g) → 2 F(surface) + 1/2 O₂(g)", "mean_from_the_starting_surface": {"r²SCAN+rVV10": -4.88, "RPBE": -4.52, "rev-vdW-DF2": -4.5, "HSE06": -4.89}, "methods_on_its_sign": "they agree"}], "taking_off_an_atom": {"about": "The energy to take one atom of the surface into the gas, alone or with ligands from within 5 Å. PET-MAD-S ranked up to 12 unlike atoms that have enough within that reach, mostly with only their own and the nearest others, and DFT relaxed what the easiest of those left behind. That had no further search, so each value is an upper bound on its reaction's energy in this cell. A lone atom was taken from a modified site. Bonds and moves are net changes, since a like atom can drop into the hole. Only these products were tried.", "from_this_surface": [{"leaves_as": "ZnF₂(g)", "its_unpaired_electrons_in_r²SCAN+rVV10": 0, "energy_eV": {"r²SCAN+rVV10": 3.92, "RPBE": 2.83, "rev-vdW-DF2": 3.38, "HSE06": 3.68}, "methods_on_the_sign": "they agree", "bonds_cut": {"Zn–O": 1, "Zn–F": 3}, "net_bonds_gained_by_the_rest": {"Zn–F": 3}, "its_ligands": "It had 2 of its 2 ligands already.", "atoms_tried": 3, "largest_move_of_the_rest_Å": 1.5}]}, "the_modified_layer": {"about": "All in r²SCAN+rVV10, as means over each group. For the surface's own atoms, two numbers are the values before and after the modification. Bonds are judged by distance. A back bond joins two of the starting surface's atoms, other than H and terminal groups, and counts as broken once it's 25% longer or another atom has gone into it. ICOHP (more negative for a stronger covalent bond, and not a bond energy) and the bond order ICOBI come from our DFT code's own, still provisional projection, and compare only between bonds of the same elements. Bader's charges are left out where their basins are in doubt. Löwdin's depend on the projection, and show only trends.", "added_atoms": [{"atoms": "16 F, bonded to 2 Zn", "height_over_those_Å": 0.83, "Bader_charge_e": -0.75, "Löwdin_charge_e": -0.72, "F–Zn": {"length_Å": 1.913, "range_Å": [1.89, 1.94], "ICOHP_eV": -1.72, "ICOBI": 0.19}}], "lowest_and_highest_added_atom_over_the_starting_top_Å": [-1.09, 2.67], "mean_distance_to_the_nearest_like_added_atom_Å": {"F": 3.2}, "the_surface's_atoms": [{"atoms": "12 Zn, bonded to 1 F of the added atoms", "rise_Å": 0.08, "Bader_charge_e": [1.27, 1.34], "change_of_Löwdin_charge_e": 0.03, "back_bonds_an_atom": {"before": 3.7, "kept": 3.0, "lost_in_the_exchange": 0.7}, "kept_back_bonds": {"to": "O", "length_Å": [1.932, 1.959], "ICOHP_eV": [-2.23, -2.06], "ICOBI": [0.288, 0.26]}}, {"atoms": "4 Zn, bonded to 2 F of the added atoms", "rise_Å": -0.11, "Bader_charge_e": [1.29, 1.39], "change_of_Löwdin_charge_e": 0.06, "back_bonds_an_atom": {"before": 4.0, "kept": 2.0, "lost_in_the_exchange": 2.0}, "kept_back_bonds": {"to": "O", "length_Å": [2.009, 1.96], "ICOHP_eV": [-1.75, -1.99], "ICOBI": [0.209, 0.255]}}, {"atoms": "4 lifted Zn, bonded to 3 F of the added atoms", "rise_Å": 2.3, "Bader_charge_e": [1.24, 1.44], "change_of_Löwdin_charge_e": 0.13, "back_bonds_an_atom": {"before": 3.0, "kept": 0.0, "lost_in_the_exchange": 3.0, "new": {"O": 1.0}}}], "broken_back_bonds_in_the_cell": 0}, "levels_eV": {"about": "The edges are the highest filled and lowest empty levels on the mesh, from the vacuum over the top face. The whole slab's are often states of its untreated back. They are a thin slab's, which may be surface states, and aren't the bulk's ionisation energy or electron affinity.", "edges": {"r²SCAN+rVV10": {"before": {"whole_slab": [-5.91, -4.65]}, "after": {"whole_slab": [-7.26, -5.89]}}, "HSE06": {"before": {"whole_slab": [-6.7, -4.17]}, "after": {"whole_slab": [-8.2, -5.55]}}}, "rise_of_the_vacuum_level_over_the_held_atoms'_potential": {"r²SCAN+rVV10": 1.32, "RPBE": 1.31, "rev-vdW-DF2": 1.25, "HSE06": 1.48}}, "other_structures": {"others_that_r²SCAN+rVV10_relaxed_to_within_0.01_to_0.2_eV_a_cell": 0, "some_with_other_sites_or_bonds (which needn't be the next lowest)": [{"r²SCAN+rVV10_energy_above_this_one_eV_a_cell": 0.97, "added_atoms": "15 F bonded to 2 Zn; 1 F bonded to 3 Zn, with at least one of those over 0.6 Å above it. Broken bonds of the surface's own: 1. New ones: 5."}]}, "structure": {"about": "Relaxed in r²SCAN+rVV10, in Cartesian Å, and without its 64 deepest atoms.", "cell": [[12.903, 0.0, 0.0], [0.0, 10.392, 0.0], [0.0, 0.0, 29.0]], "added": ["F 9.68 10.38 13.99", "F 0.00 10.38 13.99", "F 6.45 10.38 13.99", "F 3.23 10.38 13.99", "F 1.62 7.77 13.18", "F 4.84 7.77 13.18", "F 8.07 7.77 13.18", "F 11.30 7.77 13.18", "F 8.06 4.68 11.31", "F 1.61 4.68 11.30", "F 11.29 4.68 11.30", "F 4.84 4.67 11.30", "F 9.68 1.90 10.22", "F 6.45 1.90 10.22", "F 12.90 1.90 10.22", "F 3.23 1.90 10.22"], "others": ["Zn 4.84 9.71 13.27", "Zn 11.29 9.71 13.27", "Zn 1.61 9.71 13.27", "Zn 8.06 9.71 13.27", "O 11.29 9.72 11.30", "O 4.84 9.72 11.30", "O 8.06 9.72 11.30", "O 1.61 9.72 11.30", "Zn 1.61 7.70 11.26", "Zn 4.84 7.70 11.26", "Zn 8.07 7.70 11.26", "Zn 11.29 7.70 11.26", "Zn 9.68 10.37 10.46", "Zn 3.23 10.37 10.46", "Zn 6.45 10.37 10.46", "Zn 12.90 10.37 10.46", "Zn 3.23 5.10 10.39", "Zn 0.00 5.10 10.39", "Zn 6.45 5.10 10.39", "Zn 9.68 5.10 10.39", "O 3.23 7.07 10.37", "O 0.00 7.07 10.37", "O 6.45 7.07 10.37", "O 9.68 7.07 10.36", "O 0.00 9.74 8.56", "O 3.23 9.74 8.56", "O 9.68 9.74 8.56", "O 6.45 9.74 8.56", "O 6.45 4.53 8.53", "O 0.00 4.53 8.53", "O 3.23 4.53 8.53", "O 9.68 4.53 8.53", "Zn 3.23 7.77 8.52", "Zn 0.00 7.77 8.52", "Zn 6.45 7.77 8.51", "Zn 9.68 7.77 8.51", "Zn 0.00 2.57 8.42", "Zn 6.45 2.57 8.42", "Zn 9.68 2.57 8.42", "Zn 3.23 2.57 8.42", "Zn 1.61 10.35 7.64", "Zn 4.84 10.35 7.64", "Zn 8.06 10.35 7.64", "Zn 11.29 10.35 7.64", "Zn 1.61 5.19 7.62", "Zn 4.84 5.19 7.62", "Zn 8.06 5.19 7.62", "Zn 11.29 5.19 7.62", "O 1.61 7.15 7.57", "O 8.07 7.15 7.57", "O 11.29 7.15 7.57", "O 4.84 7.15 7.57", "O 4.84 1.93 7.54", "O 1.61 1.93 7.54", "O 8.07 1.93 7.54", "O 11.29 1.93 7.54"]}, "run_times": ["r²SCAN+rVV10 relaxation of the starting surface in our DFT code, with other functionals' single points (128 atoms): 846 s on 16 vCPUs (AMD EPYC).", "r²SCAN+rVV10 relaxations of a gas in our DFT code, with other functionals' single points, 5 runs (2 to 3 atoms): 143 to 1,851 s each on 8 vCPUs (AMD EPYC, Intel Xeon).", "relaxations with the treatment undone, on the learned potential PET-MAD-S (1.6): 155 s on 16 vCPUs (AMD EPYC).", "HSE06 single points in our DFT code, from r²SCAN+rVV10's states, 2 runs (128 to 136 atoms): 46 to 74 s each on one H200.", "basin hopping on the learned potentials PET-MAD-XS and PET-MAD-S (1.6), 2 runs (136 atoms): 3,187 to 4,313 s each on 16 vCPUs (AMD EPYC, Intel Xeon).", "random changes to structures, with no calculation: 8 s on 4 vCPUs (Intel Xeon).", "relaxations with a learned potential, and not DFT, 3 runs (136 atoms): 1 to 30 s each on one shared H100.", "r²SCAN+rVV10 relaxations of a coverage's candidates in our DFT code, with other functionals' single points (136 atoms): 2,322 s on 16 vCPUs (Intel Xeon 6975P-C).", "r²SCAN+rVV10 relaxations of the surfaces that products leave behind, in our DFT code, with other functionals' single points (133 atoms): 884 s on 16 vCPUs (Intel Xeon)."]}